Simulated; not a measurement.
{"property": "how strain changes a hop's barrier", "host": "monoclinic ZrO2", "formula": "ZrO2", "defect": "an interstitial He", "symbol": "He_i", "method": "Plane-wave PAW DFT, in a supercell of 144 sites with one k-point away from Γ, Gaussian smearing of 0.01 eV and no symmetry, at 0 K and without vibrations, dispersion or spin–orbit coupling. The starts are the lowest form and the highest saddle of the lowest path for long-range travel that a search with elastic bands had found in r²SCAN, without strain and with an older build. r²SCAN relaxed the atoms to 0.005 eV/Å without strain, and to 0.01 at each strain of the series. The saddle, to twice those forces, came from a minimum-mode search that tested its curvature and order once but not its ends, and was mostly followed by relaxations across that mode and our own Newton steps along it. HSE06 and PBEsol each moved the atoms again, without strain. Each method has its own lattice and elastic constants, and its cutoff's middle is 570 eV in r²SCAN, 510 eV in HSE06 and 510 eV in PBEsol. Each relaxed cell was searched for lower electronic states. A strained one starts from the unstrained structure and magnetic order, so another form may come lower under strain. Dipoles come from the stress less the perfect supercell's, averaged over the defect's own symmetry.", "known_error": "This kind missed its check against measurements. The main methods missed five measured migration volumes, all small, by 93% of their mean size on average. Only one was in a host with a gap, germanium, where r²SCAN has the right sign but over twice the size. No saddle's anisotropy was checked. A migration volume can depend on the supercell's size, mostly in oxides and Ge. In r²SCAN a larger supercell changed 13 of 77 migration volumes by over 10% and 0.5 Å³, with a median of 19% among those. Ten of them were among the 32 in oxides, and two among the five in Ge.", "definitions": "Strain and stress are positive in tension. The conventional cell's a lies along x and its b in the plane of x and y, and tensors are listed as xx, yy, zz, yz, xz and xy. The elastic dipole is minus the formation energy's slope in the strain, with the atoms' chemical potentials fixed. The relaxation volume is that energy's slope in the pressure, where 1 Å³ is 6.24 meV/GPa. It's the crystal's change of volume at a fixed number of sites. An atom's listed neighbours are only its nearest, and may leave out bonds that are over about a tenth longer. The barrier is the saddle's energy over the lowest form's, which needn't lie beside it, and leaves out the defect's formation. The migration dipole is the saddle's less the mean over the lowest form's orientations, and a positive migration volume means that pressure raises the barrier. Under biaxial strain the crystal is a film on the named plane with a free face, and under uniaxial stress a bar along the named direction with free sides, both by linear elasticity.", "notes": ["This charge needn't be the stable one at a given Fermi level.", "Without strain, one such path runs only within one plane, or any equivalent one, and the search found none as low that spreads further."], "host_crystal": {"space_group": "P2_1/c", "a_b_c_Å": {"r²SCAN": [5.153, 5.225, 5.33], "HSE06": [5.15, 5.197, 5.323], "PBEsol": [5.128, 5.211, 5.296]}, "β_in_r²SCAN_degrees": 99.4, "volume_per_atom_Å3": {"r²SCAN": 11.8, "HSE06": 11.71, "PBEsol": 11.63}, "bulk_modulus_GPa": {"r²SCAN": 176, "HSE06": 203, "PBEsol": 170}, "elastic_constants_in_r²SCAN_GPa": {"C11": 320, "C12": 175, "C13": 88, "C15": 48, "C22": 399, "C23": 166, "C25": -6, "C33": 248, "C35": 9, "C44": 86, "C46": -10, "C55": 89, "C66": 130}, "band_gap_eV": {"r²SCAN": 4.15, "HSE06": 5.3, "PBEsol": 3.59}, "gap_under_pressure_meV_per_GPa": {"r²SCAN": 0.8, "HSE06": -3.6, "PBEsol": 6.0}}, "lowest_form": {"charge": 0, "net_spin_μB": 0, "structure_in_r²SCAN": {"point_group_within_0.1_Å": "1", "in_words": "One He lies between the sites, with 5 O at 2.10 to 2.29 Å and 1 Zr at 2.10 Å.", "nearest_atoms_Å": ["He 0.00 0.00 0.00", "Zr -1.05 0.36 1.79", "O 0.67 1.10 -1.66", "O 1.18 -1.65 -0.63", "O -1.75 -1.17 0.37", "O 0.12 1.94 1.09", "O 0.69 -0.75 2.05"]}, "Bader_charges_and_volumes_in_r²SCAN": "He -0.04 e and 4.9 Å³; the perfect host's O -1.34 e and 12.7 Å³; the perfect host's Zr +2.69 e and 10.0 Å³", "elastic_dipole_eV": {"r²SCAN": [3.1, 3.8, 2.9, -0.2, -1.0, 0.7], "HSE06": [2.9, 4.2, 2.1, 0.0, -0.9, 0.7], "PBEsol": [3.1, 3.5, 3.2, -0.3, -0.9, 0.7]}, "relaxation_volume_Å3": {"r²SCAN": 3.0, "HSE06": 2.3, "PBEsol": 3.3}}, "saddle": {"charge": 0, "net_spin_μB": 0, "structure_in_r²SCAN": {"point_group_within_0.1_Å": "1", "in_words": "One He lies between the sites, with 4 O at 1.87 to 2.04 Å and 1 Zr at 2.03 Å. The host's other largest moves are O by 0.38 Å.", "nearest_atoms_Å": ["He 0.00 0.00 0.00", "O -1.73 -0.67 -0.25", "O 1.01 -0.89 1.40", "Zr -0.25 1.20 -1.62", "O 0.56 1.92 0.31", "O 1.53 0.12 -1.35"]}, "Bader_charges_and_volumes_in_r²SCAN": "He -0.05 e and 4.4 Å³", "elastic_dipole_eV": {"r²SCAN": [11.2, 8.9, 7.0, -2.4, 0.9, 2.5], "HSE06": [11.6, 9.3, 7.2, -2.9, 0.5, 2.7], "PBEsol": [10.8, 8.8, 6.9, -2.2, 0.9, 2.6]}, "relaxation_volume_Å3": {"r²SCAN": 7.8, "HSE06": 7.2, "PBEsol": 7.9}}, "hop": {"largest_moves_between_its_ends": "He by (0.4, -2.3, -2.6) Å", "barrier_eV": {"r²SCAN": 1.62, "HSE06": 1.59, "PBEsol": 1.56}, "migration_dipole_eV": {"r²SCAN": [8.1, 5.1, 4.1, -2.4, 1.8, 2.5], "HSE06": [8.6, 5.1, 5.1, -2.9, 1.4, 2.7], "PBEsol": [7.6, 5.2, 3.7, -2.2, 1.8, 2.6]}, "migration_volume_Å3": {"r²SCAN": 4.8, "HSE06": 4.9, "PBEsol": 4.6}, "slopes_of_the_barrier": {"meV_per_%_of_biaxial_strain": {"(0 0 1)": {"r²SCAN": -84, "HSE06": -83, "PBEsol": -87}}, "meV_per_%_of_strain_under_uniaxial_stress": {"[1 0 0]": {"r²SCAN": -47, "HSE06": -52, "PBEsol": -42}}}, "classical_rates_with_an_assumed_prefactor_of_1e13_per_s": {"at_400_°C": {"log10_of_hops_per_s": {"r²SCAN": 0.9, "HSE06": 1.1, "PBEsol": 1.3}, "factor_at_1_GPa_of_pressure": {"r²SCAN": 0.6, "HSE06": 0.59, "PBEsol": 0.61}, "range_of_the_methods_in_decades": 0.4}}}, "agreement_of_the_methods": "Each of the defect's volumes and slopes has 3 methods. Of the 5 that aren't close to zero, they agree on every sign, and their range is a median 9% of the largest size.", "series_in_r²SCAN": {"hydrostatic_pressure": {"volume_change_%": [-1.5, 0.0, 1.5], "pressure_GPa": [2.44, 0.0, -2.84], "lowest_form": {"change_in_formation_energy_meV": [60, 0, -41], "mean_distance_from_He_to_its_5_nearest_O_Å": [2.166, 2.178, 2.194]}, "saddle": {"change_in_formation_energy_meV": [126, 0, -133], "mean_distance_from_He_to_its_4_nearest_O_Å": [1.955, 1.971, 1.994]}, "barrier_eV": [1.682, 1.616, 1.524]}, "biaxial_strain_on_(0 0 1)": {"strain_%": [-2.0, -1.0, 0.0, 1.0, 2.0], "stress_GPa": [-7.99, -4.03, 0.0, 3.92, 7.67], "volume_change_per_unit_strain": 0.99, "lowest_form": {"change_in_formation_energy_meV": [128, 50, 0, -39, -71], "mean_distance_from_He_to_its_5_nearest_O_Å": [2.173, 2.174, 2.178, 2.186, 2.196]}, "saddle": {"change_in_formation_energy_meV": [242, 123, 0, -132, -276], "mean_distance_from_He_to_its_4_nearest_O_Å": [1.944, 1.954, 1.971, 1.993, 2.019]}, "barrier_eV": [1.73, 1.689, 1.616, 1.522, 1.411]}, "uniaxial_stress_along_[1 0 0]": {"strain_%": [-1.0, 0.0, 1.0], "stress_GPa": [-2.08, 0.0, 2.22], "volume_change_per_unit_strain": 0.52, "lowest_form": {"change_in_formation_energy_meV": [20, 0, -17], "mean_distance_from_He_to_its_5_nearest_O_Å": [2.174, 2.178, 2.186]}, "saddle": {"change_in_formation_energy_meV": [64, 0, -68], "mean_distance_from_He_to_its_4_nearest_O_Å": [1.963, 1.971, 1.982]}, "barrier_eV": [1.659, 1.616, 1.565]}}, "run_times": ["r²SCAN relaxation and search for lower states of the perfect supercell, in the DFT code (144 atoms): 147 s on 8 vCPUs (AMD EPYC).", "r²SCAN relaxation and search for lower states, in the DFT code (145 atoms): 247 s on 8 vCPUs (AMD EPYC).", "r²SCAN relaxations and searches for lower states under strain of the perfect supercell, in the DFT code, 3 runs (144 atoms): 333 to 593 s each on 8 vCPUs (AMD EPYC).", "r²SCAN relaxations and searches for lower states under strain, in the DFT code (145 atoms): 1,689 s on 8 vCPUs (AMD EPYC).", "r²SCAN saddle search and search for lower states, in the DFT code (145 atoms): 601 s on 8 vCPUs (AMD EPYC).", "r²SCAN saddle searches and searches for lower states under strain, in the DFT code (145 atoms): 1,947 s on 8 vCPUs (AMD EPYC).", "HSE06 relaxation and search for lower states of the perfect supercell, in the DFT code (144 atoms): 37 s on one H200.", "HSE06 relaxation and search for lower states, in the DFT code (145 atoms): 43 s on one H100.", "HSE06 saddle search and search for lower states, in the DFT code (145 atoms): 76 s on one H100.", "PBEsol relaxation and search for lower states of the perfect supercell, in the DFT code (144 atoms): 89 s on 8 vCPUs (AMD EPYC).", "PBEsol relaxation and search for lower states, in the DFT code (145 atoms): 108 s on 8 vCPUs (AMD EPYC).", "PBEsol saddle search and search for lower states, in the DFT code (145 atoms): 176 s on 8 vCPUs (AMD EPYC)."]}